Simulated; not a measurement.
{"formula": "FePtInO6", "space_group": "P4_2nm", "property": "relaxed structure and formation energy", "method": {"name": "r²SCAN+U (U = 2.5 eV on Fe)", "program": "our DFT code", "known_error": "On oxides and halides with a U in our tests, it missed measured formation enthalpies by 0.03 eV per atom and volumes by 1% on average. Its competing phases and elements may have used any of our builds. Put on one zero, their energies agreed within 0.13 meV per atom in nine of ten, but about one magnetic run in fifty ended in another state."}, "notes": ["A learned potential took the relaxation's first steps, and DFT finished it. No distortion of lower symmetry was looked for, except any that an order of spins or orbitals brings, so the crystal may be unstable against one.", "The values with spin–orbit coupling rest on a further run, with no atom moved and the spins started along c. All the others leave it out. In our tests on six compounds, our DFT code and VASP differed by 0.01 eV per atom on average in the coupling's effect on the formation energy.", "The hull is built from a list of measured and predicted phases of these elements, in the same method. Most of those were relaxed by a learned potential and then loosely by DFT, which in a few left the potential's cell as it was.", "The energies of the metals with a U, and of O₂, F₂ and Cl₂, each have a shift that is fitted to measured formation enthalpies.", "A label such as O1 counts that element's sites, in the structure's order.", "Our list of phases has no other structure of this formula, so none was compared.", "Its gap is called direct or indirect in the zone of the magnetic cell, which is twice as large as the crystal's primitive cell and folds its bands.", "The magnetic orders were compared without spin–orbit coupling, which is strong on Pt, and can change which is lowest.", "r²SCAN+U can choose the wrong magnetic order, or give one to a crystal that really has none."], "caution": "Some of these results are doubtful; see the notes after them.", "values": {"formation_energy_eV_per_atom": -1.133, "energy_above_hull_meV_per_atom": 189, "band_gap_eV": 0.21, "gap_is_direct": false, "least_direct_gap_eV": 0.27, "density_g_per_cm3": 7.44, "volume_Å3_per_atom": 11.45, "magnetic_order": "antiferromagnetic", "kind_of_order_is_decided_in_this_method": true, "net_moment_μB_per_formula_unit": 0.0, "formation_energy_with_spin_orbit_eV_per_atom": -1.149, "band_gap_with_spin_orbit_eV": 0.15, "dimensions_of_bonding": 3, "is_polar": true, "nearest_neighbours_Å": {"Pt–O": 1.91, "Fe–O": 1.98, "In–O": 2.09}, "neighbours": {"Fe": "6 O (2 at 1.98, 2 at 1.99 and 2 at 2.07 Å) [FeO₆ octahedron, angles 74 to 101°]", "Pt": "6 O (2 at 1.91 and 4 at 1.97 Å) [PtO₆ octahedron, angles 75 to 101°]", "In": "6 O (2 at 2.09, 2 at 2.15 and 2 at 2.16 Å) [InO₆ octahedron, angles 76 to 102°]", "O1": "1 Pt at 1.97 Å, 1 Fe at 1.99 Å and 1 In at 2.09 Å", "O2": "1 Pt at 1.97 Å, 1 Fe at 1.98 Å and 1 In at 2.15 Å", "O3": "1 Pt at 1.91 Å, 1 Fe at 2.07 Å and 1 In at 2.16 Å"}, "shortest_distances_of_other_pairs_Å": {"Fe–Pt": 3.16, "Pt–In": 3.16, "Fe–In": 3.19}, "lowest_mixture_of_other_formulas": [{"formula": "Pt2In2O7", "space_group": "Fd-3m", "share_of_atoms": 0.611, "formation_energy_eV_per_atom": -1.389, "structure_is_from": "the Materials Project"}, {"formula": "Fe2O3", "space_group": "R-3c", "share_of_atoms": 0.278, "formation_energy_eV_per_atom": -1.703, "structure_is_from": "the Materials Project"}, {"formula": "O2", "share_of_atoms": 0.111}], "energy_above_that_mixture_meV_per_atom": 189}, "structure": {"cell": {"a": 4.652, "c": 9.524}, "sites": [["Fe", "2a", 0, 0, 0], ["Pt", "2a", 0, 0, 0.3323], ["In", "2a", 0, 0, 0.6646], ["O", "4c", 0.1818, 0.1818, 0.1676], ["O", "4c", 0.1998, 0.1998, 0.4866], ["O", "4c", 0.2098, 0.2098, 0.8384]], "relaxed_in": "r²SCAN+U (U = 2.5 eV on Fe)", "before_relaxation": {"source": "a calculated one from the Alexandria database", "space_group": "P4_2nm", "cell": {"a": 4.724, "c": 9.635}, "sites": [["Fe", "2a", 0, 0, 0], ["Pt", "2a", 0, 0, 0.3334], ["In", "2a", 0, 0, 0.6667], ["O", "4c", 0.1814, 0.1814, 0.1691], ["O", "4c", 0.1988, 0.1988, 0.4876], ["O", "4c", 0.2078, 0.2078, 0.841]]}}, "notes_on_the_results": {"notes": ["Through its 6 O, Fe shares edges with 1 Pt and 1 In, and corners with 4 Pt and 4 In. Through its 6 O, Pt shares edges with 1 Fe and 1 In, and corners with 4 Fe and 4 In. Through its 6 O, In shares edges with 1 Fe and 1 Pt, and corners with 4 Fe and 4 Pt.", "The formation energy is relative to Fe's fitted energy, fcc Pt, tetragonal In and O₂'s fitted energy.", "Occupations of the d shells' natural orbitals, out of 1 for each spin, with U = 2.5 eV on Fe: Fe, majority 1.00 × 2, 0.99, 0.97 × 2 and minority 0.26, 0.25, 0.13, 0.11, 0.06.", "The electrons with a U may settle in several states, and this is the lowest that a search found in this cell.", "Spin–orbit coupling changes the gap by at most a third, and on average narrows the direct gaps by under a third of the least one, so the bands are taken not to be inverted by it. Its band edges weren't searched for again with spin–orbit coupling, so its gap with that may be too wide.", "The crystal has moments on Pt, which has no U, and in our tests on such compounds so narrow a gap in r²SCAN+U was typically a seventh of HSE06's."]}, "run_times": {"relaxation_and_ground_state": ["The learned potential PET-OMat, first guess at the structure, which DFT may not use (18 atoms): 8 s on 4 vCPUs (Intel Xeon).", "Our DFT code, r²SCAN+U single point, 9 runs: from 21 s (18 atoms, 128 k-points, light settings) to 39 s (18 atoms, 150 k-points, spin-polarised, light settings) on 4 vCPUs (AMD EPYC), summing to 4.6 min.", "Our DFT code, r²SCAN+U single point, 18 runs (spin-polarised): from 11 s (18 atoms, 128 k-points, light settings) to 1.9 min (36 atoms, 240 k-points) on 16 vCPUs (AMD EPYC), summing to 8.8 min.", "Our DFT code, r²SCAN+U search for the lowest filling of the orbitals, 2 runs (spin-polarised, light settings): 44 s (36 atoms, 9 k-points) and 2.7 min (18 atoms, 18 k-points) on 4 vCPUs (AMD EPYC).", "Our DFT code, r²SCAN+U relaxation, 5 runs (spin-polarised): from 29 s (18 atoms, 192 k-points, 5 steps) to 1.9 min (36 atoms, 120 k-points, 7 steps) on 16 vCPUs (AMD EPYC), summing to 4.4 min.", "Our DFT code, r²SCAN+U single point with band energies, 3 runs (36 atoms, spin-polarised): from 19 s (32 k-points, bands at 9 k-points) to 65 s (100 k-points, bands at 19 k-points) on 16 vCPUs, summing to 2.5 min.", "Our DFT code, r²SCAN+U+SOC single point with band energies (36 atoms, 32 k-points, bands at 9 k-points): 4.6 min on 16 vCPUs (AMD EPYC).", "Together these used 5.9 vCPU-hours."]}}